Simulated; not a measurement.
{"formula": "C19H20O4", "space_group": "P1", "property": "relaxed structure and formation energy", "method": {"name": "r²SCAN+rVV10", "program": "dft", "known_error": "On molecular and organic crystals with hydrogen in our tests, none with a Hubbard U, it put 14 formation energies 0.1 eV per atom below their measured enthalpies, and made volumes 5% too small, on average. Its competing phases and elements may have used any of our builds. Put on one zero, their energies agreed within 0.13 meV per atom in nine of ten, but about one magnetic run in fifty ended in another state."}, "notes": ["The hull is built from a list of measured and predicted phases of these elements, in the same method. Most of those were relaxed by a learned potential and then loosely by DFT, which in a few left the potential's cell as it was.", "The formation energy leaves out zero-point energy, which matters with so much hydrogen.", "The cohesive energy is relative to free atoms, and not to free molecules.", "An organic compound can lie far above the hull and still keep, since its bonds change only over high barriers.", "The groups are judged by their atoms' distances, and leave out bonds to metals.", "A label such as C1 counts that element's sites, in the structure's order.", "The formation energy is relative to graphite, H₂ molecules and O₂ molecules.", "Our list of phases has no other structure of this formula, so none was compared.", "In a crystal of molecules, the gap in r²SCAN+rVV10 was typically 35 to 45% narrower than by G₀W₀ in our tests."], "structure": {"cell": {"a": 5.175, "b": 7.5, "c": 9.775, "alpha": 77.64, "beta": 83.5, "gamma": 87.7}, "sites": [["C", "1a", 0, 0, 0], ["C", "1a", -0.0138, 0.8994, 0.5497], ["C", "1a", -0.0084, 0.7274, 0.6373], ["C", "1a", 0.1326, 0.5612, 0.2819], ["C", "1a", 0.1482, 0.218, 0.4584], ["C", "1a", 0.1593, 0.7541, 0.1927], ["C", "1a", 0.1682, 0.0308, 0.5533], ["C", "1a", 0.1735, 0.4031, 0.2006], ["C", "1a", 0.1784, 0.6835, 0.7315], ["C", "1a", 0.1866, 0.2135, 0.2984], ["C", "1a", 0.3089, 0.5287, 0.397], ["C", "1a", 0.3171, 0.3643, 0.482], ["C", "1a", 0.3547, 0.9849, 0.6476], ["C", "1a", 0.359, 0.8132, 0.7364], ["C", "1a", 0.4302, 0.4185, 0.1101], ["C", "1a", 0.454, 0.1404, 0.258], ["C", "1a", 0.8115, 0.0619, 0.8924], ["C", "1a", 0.8447, 0.2583, 0.8135], ["C", "1a", 0.9755, 0.8043, 0.0801], ["H", "1a", 0.0363, 0.2779, 0.7537], ["H", "1a", 0.006, 0.7181, 0.002], ["H", "1a", 0.0216, 0.4102, 0.1304], ["H", "1a", 0.0443, 0.1223, 0.2769], ["H", "1a", 0.1239, 0.8459, 0.2659], ["H", "1a", 0.1837, 0.55, 0.801], ["H", "1a", 0.3594, 0.7769, 0.1449], ["H", "1a", 0.4195, 0.6424, 0.4111], ["H", "1a", 0.4356, 0.339, 0.5688], ["H", "1a", 0.5005, 0.0817, 0.6534], ["H", "1a", 0.5034, 0.7799, 0.8101], ["H", "1a", 0.6146, 0.0393, 0.947], ["H", "1a", 0.6976, 0.2968, 0.7402], ["H", "1a", 0.8231, 0.3517, 0.8856], ["H", "1a", 0.7725, 0.7842, 0.1254], ["H", "1a", 0.8355, 0.9672, 0.8204], ["H", "1a", 0.8366, 0.9323, 0.4786], ["H", "1a", 0.8477, 0.628, 0.633], ["H", "1a", 0.9302, 0.546, 0.3317], ["H", "1a", 0.9442, 0.264, 0.4753], ["O", "1a", 0.1634, 0.101, 0.0213], ["O", "1a", 0.5107, 0.5388, 0.0154], ["O", "1a", 0.5598, 0.9994, 0.3052], ["O", "1a", 0.5861, 0.2667, 0.152]], "relaxed_in": "r²SCAN+rVV10", "before_relaxation": {"source": "a measured one from the Crystallography Open Database", "space_group": "P1", "cell": {"a": 5.356, "b": 7.639, "c": 10.099, "alpha": 76.07, "beta": 85.27, "gamma": 86.34}, "sites": [["C", "1a", 0, 0, 0], ["C", "1a", 0.0042, 0.9048, 0.5458], ["C", "1a", 0.0127, 0.736, 0.6325], ["C", "1a", 0.1433, 0.5582, 0.2765], ["C", "1a", 0.1596, 0.216, 0.4521], ["C", "1a", 0.1662, 0.7491, 0.1884], ["C", "1a", 0.1796, 0.0306, 0.5476], ["C", "1a", 0.1863, 0.4024, 0.2008], ["C", "1a", 0.1951, 0.6875, 0.7241], ["C", "1a", 0.1997, 0.2141, 0.2975], ["C", "1a", 0.3113, 0.5192, 0.393], ["C", "1a", 0.3195, 0.3584, 0.4765], ["C", "1a", 0.362, 0.9789, 0.6403], ["C", "1a", 0.368, 0.8089, 0.7273], ["C", "1a", 0.4356, 0.4146, 0.1186], ["C", "1a", 0.4584, 0.1378, 0.2656], ["C", "1a", 0.8165, 0.0655, 0.8932], ["C", "1a", 0.8402, 0.2587, 0.8143], ["C", "1a", 0.983, 0.807, 0.0784], ["H", "1a", 0.0065, 0.2746, 0.7714], ["H", "1a", 0.012, 0.7297, 0.0148], ["H", "1a", 0.0515, 0.4089, 0.1396], ["H", "1a", 0.074, 0.1399, 0.2752], ["H", "1a", 0.1448, 0.8324, 0.2478], ["H", "1a", 0.2003, 0.5733, 0.783], ["H", "1a", 0.3348, 0.7601, 0.1452], ["H", "1a", 0.4095, 0.609, 0.406], ["H", "1a", 0.4222, 0.333, 0.5493], ["H", "1a", 0.4824, 0.0597, 0.6442], ["H", "1a", 0.4922, 0.7771, 0.7891], ["H", "1a", 0.6484, 0.052, 0.937], ["H", "1a", 0.7206, 0.2874, 0.7457], ["H", "1a", 0.8085, 0.3373, 0.8757], ["H", "1a", 0.8142, 0.789, 0.1204], ["H", "1a", 0.8364, 0.9886, 0.829], ["H", "1a", 0.8788, 0.9356, 0.4849], ["H", "1a", 0.8938, 0.6539, 0.6292], ["H", "1a", 0.9709, 0.5506, 0.3175], ["H", "1a", 0.9857, 0.2601, 0.4655], ["O", "1a", 0.1542, 0.0975, 0.0219], ["O", "1a", 0.5118, 0.5317, 0.0275], ["O", "1a", 0.5578, 0.9962, 0.3131], ["O", "1a", 0.5857, 0.2626, 0.1645]]}}, "values": {"formation_energy_eV_per_atom": -0.218, "energy_above_hull_meV_per_atom": 170, "cohesive_energy_eV_per_atom": 4.98, "band_gap_eV": 4.09, "gap_is_direct": true, "least_direct_gap_eV": 4.09, "density_g_per_cm3": 1.41, "volume_Å3_per_atom": 8.56, "magnetic_order": "none", "covalent_groups_of_non_metals_per_formula_unit": {"C19H20O4": 1}, "dimensions_of_bonding": 0, "is_polar": true, "nearest_neighbours_Å": {"C–H": 1.08, "C–O": 1.2, "C–C": 1.33}, "neighbours": {"C1": "1 O at 1.22 Å and 2 C at 1.50 and 1.51 Å", "C2, C3, C9, C13 and C14": "1 H at 1.08 Å and 2 C at 1.39 to 1.40 Å (C–C–C 119 to 121°)", "C4, C5, C8 and C10": "1 H at 1.09 to 1.10 Å and 3 C at 1.50 to 1.56 Å", "C6, C17 and C19": "2 H at 1.09 to 1.10 Å (105 to 106° apart) and 2 C at 1.50 to 1.52 Å (C–C–C 113 to 115°)", "C7": "3 C (1 at 1.39, 1 at 1.40 and 1 at 1.51 Å)", "C11 and C12": "1 H at 1.08 to 1.09 Å and 2 C (1 at 1.33 and 1 at 1.50 Å) (C–C–C 118 to 119°)", "C15 and C16": "2 O (1 at 1.20 and 1 at 1.38 Å) and 1 C at 1.50 to 1.51 Å", "C18": "3 H at 1.09 Å and 1 C at 1.52 Å", "H1, H2, H3, H4, H5, H6, H7, H8, H9, H10, H11, H12, H13, H14, H15, H16, H17, H18, H19 and H20": "1 C at 1.08 to 1.10 Å", "O1, O2 and O3": "1 C at 1.20 to 1.22 Å", "O4": "2 C at 1.38 Å (111° apart)"}, "lowest_mixture_of_other_formulas": [{"formula": "C", "share_of_atoms": 0.372}, {"formula": "CH4", "space_group": "I-43m", "share_of_atoms": 0.349, "formation_energy_eV_per_atom": -0.258, "structure_is_from": "the Materials Project"}, {"formula": "H2O", "space_group": "R-3", "share_of_atoms": 0.279, "formation_energy_eV_per_atom": -1.067, "structure_is_from": "the Materials Project"}], "energy_above_that_mixture_meV_per_atom": 170}, "measured": ["Measured at an unlisted temperature: a = 5.356 Å, b = 7.639 Å, c = 10.099 Å, α = 76.07°, β = 85.27° and γ = 86.34° (Yang et al., Organic Letters, 2010; COD 1503104). The relaxed volume is 7.8% smaller. In the measured cell, the relaxed fractional coordinates put every atom but H within 0.14 Å of its measured place, and every H within 0.31 Å. A measured place of H is often rough, above all where it was found with X-rays, which hardly see H and put it too near the atom that it is bonded to.", "Measured: volume 9.29 Å³/atom (296 K, diffraction)."], "notes_on_the_results": {"notes": ["DFT reaches this structure both by itself and after a learned potential has taken the relaxation's first steps. No distortion of lower symmetry was looked for, except any that an order of spins or orbitals brings, so the crystal may be unstable against one.", "Its volume ends 8% smaller than in the measured structure from which it began. The calculation leaves out thermal and zero-point expansion.", "The strongest bonds, judged by their lengths, form separate C₁₉H₂₀O₄ groups, and the shortest contact between those is H–H at 2.12 Å. Between atoms other than H it is C–O at 2.97 Å.", "No moments survive from a start with parallel spins.", "The band gap is direct, at a point near k = (0.49, 0.12, −0.1). The valence bands are as high at the zone-boundary point k = (0.5, 0, 0), to within 0.01 eV. The conduction bands are as low at a point near k = (0.47, 0.25, −0.14), to within 0.01 eV. Here k is in the reciprocal axes of the conventional cell."]}, "run_times": {"relaxation_and_ground_state": ["The learned potential PET-MAD, first guess at the structure, which DFT may not use (43 atoms): 49 s on 4 vCPUs (AMD EPYC).", "r²SCAN+rVV10 single point, 2 runs (43 atoms, 24 k-points, spin-polarised): 10 to 14 s each on 16 vCPUs (AMD EPYC).", "r²SCAN+rVV10 relaxation, 3 runs (43 atoms): from 23 s (105 k-points, 2 steps) to 34 s (24 k-points, 13 steps) on 16 vCPUs (AMD EPYC), summing to 81 s.", "r²SCAN+rVV10 single point with band energies, 3 runs (43 atoms, 30 k-points): from 10 s (bands at 39 k-points) to 18 s (bands at 113 k-points) on 16 vCPUs (AMD EPYC), summing to 38 s.", "Together these used 41 vCPU-minutes."]}}